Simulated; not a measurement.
{"property": "hyperfine couplings of a paramagnetic defect, as ESR and ENDOR would see them", "host": "anatase TiO₂", "formula": "TiO2", "defect": "a vacancy of Ti", "symbol": "v_Ti", "charge": -3, "spin_S": "1/2", "method": "Every coupling is calculated by DFT, and not measured, in the plane-wave PAW program VASP 6.6.1 (a patched build), with the tensors as in Szász, Hornos, Marsman and Gali (Phys. Rev. B 88, 075202). Each is under its method's name: the screened hybrid HSE06; DD-PBE0, an unscreened hybrid with a share of 1/ε∞ = 0.166 of exact exchange (with ε∞ from r²SCAN in our DFT code); the meta-GGA r²SCAN; or the GGA PBEsol. With less exact exchange a trapped carrier tends to spread further. The cell has 162 sites, on r²SCAN's lattice from our DFT code, with the Γ point alone, a cutoff of 400 eV and the PAW files O and Ti_sv. The starting structure and the spin came from an earlier search over sites, shapes and spins, in r²SCAN and HSE06 in our DFT code. HSE06 relaxed it at that spin, aiming at forces under 0.05 eV/Å. Each method was then made self-consistent at that one structure and spin, from HSE06's orbitals. The contact term includes VASP's perturbative term for the core's polarisation at O and Ti, which VASP finds with a GGA's potential in every method. The calculation is scalar-relativistic, with no spin–orbit coupling, and so has no g shift and no orbital term. It has no vibrations either. Nuclear spins, moments and abundances are from EasySpin's table, after Stone (IAEA INDC(NDS)-0658 and 0650).", "lab_check": "For nuclei other than transition-metal guests' own, the method passed its check against 73 measured couplings of 45 centres: HSE06's median error in a coupling's size was 7%, with 65 within 30%. DD-PBE0's was 7%, r²SCAN's 10% and PBEsol's 19%. HSE06's median error in 16 measured quadrupole couplings' sizes was 8%, and 58 of 71 centres had the point group of their source's model. Signs weren't checked, and many of the measured values were read from abstracts or from others' tables. Another 8 measured centres have no finished calculation.", "known_error": "In tests in HSE06 on a few centres, the largest coupling of the atom with the most spin changed by up to 7% in a cell twice as large (5 centres, in SiC, AlN, Si₃N₄ and HfO₂), by up to 3% with a higher cutoff and finer grids (9 centres), and by under 1% when relaxed further (10). In the first two of those tests, weaker couplings changed by up to 11% and 6%. All of those were at the Γ point. For five more centres in smaller cells of InGaZnO₄, In₂O₃ and ZnO, three of them at a mean-value point, the higher cutoff and finer grids changed none by over 4%. In narrower gaps the spin reaches further, and the errors are larger: for Se⁺ in Si, in PBEsol, 512 sites on a mesh changed the nearest Si's coupling by about 20%, and a weaker one by over a factor of two. Each PAW file was tested on a few small radicals or free ions, against all-electron X2C in PySCF in the same functional, with the coupling's operator by our own code. Each isotope below has VASP's error in a for the worst test with s-like spin, and for the worst with pure p or d spin, whose a comes from polarisation alone, where there was such a test. Those errors are percentages of the all-electron HSE06 value, and a positive one lies on the side away from zero. With p or d spin, much of r²SCAN's and PBEsol's difference from HSE06 in a is this error in the core's treatment, so b and the atoms' spins compare the functionals more fairly. The field gradients weren't tested in that way. Quadrupole couplings of B, Zn, Ga, Ge and In may be somewhat off. Searching 61 defects again, with three times the random moves, found a lower state at 7 of their 183 stable charges (4%).", "definitions": "Couplings are for H = S·A·I, with the state's whole spin S, and include the sign of the isotope's magnetic moment. The isotropic part a is the contact term. The axial part b is half of the dipolar principal value of largest size, so an axial tensor has a + 2b along its axis and a − b across it. At g = 2, 28.0 MHz splits a line by 1 mT. Vzz is the electric field gradient's principal value of largest size, and η is |Vxx − Vyy|/|Vzz|. In the methods other than HSE06, b and Vzz are from the principal values whose axes lie nearest to HSE06's. An atom's spin is the net spin, in electrons, of all the space that is nearer to it than to any other atom, so a vacancy's is shared among its neighbours. The parts by angular momentum are those within its PAW sphere, which misses much of a diffuse orbital and can take in some of a neighbour's. Places are in Å from the defect's middle. They and the axes are in the Cartesian frame of the primitive cell below. A small v is a vacancy.", "notes": ["In the search this charge was never the lowest, at any Fermi level in the gap, so it would be seen only out of equilibrium, as after light or irradiation."], "structure_in_HSE06": {"in_words": "A 6-fold site of Ti is empty.", "atoms_as_element_x_y_z_spin": ["O -0.01 1.98 0.47 0.00", "O 0.00 -1.99 0.46 0.00", "O -2.01 0.00 -0.49 0.00", "O 2.02 0.00 -0.49 0.00", "O 0.00 0.00 2.32 0.00", "O 0.00 0.00 -2.42 0.89"]}, "spin_on_all_atoms_by_element": {"HSE06": {"O": 1.06, "Ti": -0.06}, "DD-PBE0": {"O": 1.07, "Ti": -0.07}, "r²SCAN": {"O": 1.07, "Ti": -0.07}, "PBEsol": {"O": 1.07, "Ti": -0.07}}, "isotopes": {"¹⁷O": {"I": "5/2", "γ/2π_MHz/T": -5.774, "Q_barn": -0.0256, "natural_abundance_percent": 0.038, "tests_on_radicals": {"with s-like spin": {"all_electron_a_in_HSE06_MHz": -275, "VASP's_error_percent": {"HSE06": 3, "r²SCAN": 15, "PBEsol": 6}}, "with pure p spin": {"all_electron_a_in_HSE06_MHz": -58.8, "VASP's_error_percent": {"HSE06": 5, "r²SCAN": 69, "PBEsol": 19}}, "VASP's_error_in_b_in_HSE06_percent": 2}}, "⁴⁷Ti": {"I": "5/2", "γ/2π_MHz/T": -2.404, "Q_barn": 0.302, "natural_abundance_percent": 7.44, "tests_on_radicals": {"with pure d spin": {"all_electron_a_in_HSE06_MHz": 54.8, "VASP's_error_percent": {"HSE06": 21, "r²SCAN": -7}}, "with s-like spin": {"all_electron_a_in_HSE06_MHz": -40.1, "VASP's_error_percent": {"HSE06": -18, "r²SCAN": 28, "PBEsol": -20}}, "VASP's_error_in_b_in_HSE06_percent": 6}}}, "about_the_shells": "No symmetry was imposed on the runs. The approximate point group has those of the crystal's operations that keep the nearby atoms within 0.07 Å (0.2 Å in a flexible network, if its bonds match), and the main spins and their couplings within 15%, in HSE06 or on a mesh if one was run. Spins and tensors are averaged over it, since the supercell and its k-point often have less symmetry than the defect. Where they split like nuclei by more than that, the group found is too low. A shell is the nuclei of one element that lie about as far from the defect's middle and whose principal values match within about 5% of the largest, by symmetry or by chance. Its values are their mean, and its place, neighbours and axis are those of one of them. Only the defect's own atoms, those with the most spin and the most strongly coupled are given, and none that lies nearly as close to the defect's image in the next cell. The values are for one frozen structure, whose spin can be gathered on fewer atoms than ESR finds. A real centre that hops or tunnels between like distortions shows their average, and one on another of the host's sites may differ.", "approximate_point_group": "C2v", "shells": [{"nucleus": "¹⁷O", "count": 1, "role": "the one with the most spin in HSE06", "place_Å": "0.00 0.00 -2.42", "neighbours": "2 Ti at 1.98 Å", "spin_on_each_atom": {"HSE06": 0.89, "DD-PBE0": 0.856, "r²SCAN": 0.839, "PBEsol": 0.715}, "spin_in_its_sphere_in_HSE06": {"s": 0.012, "p": 0.708}, "isotropic_a_MHz": {"HSE06": -46.2, "DD-PBE0": -39.2, "r²SCAN": -95.3, "PBEsol": -24.9}, "core's_part_of_a_in_HSE06_MHz": 112, "axial_b_MHz": {"HSE06": -129, "DD-PBE0": -125, "r²SCAN": -123, "PBEsol": -102}, "principal_values_in_HSE06_MHz": [-304, 83.8, 81.9], "axis_of_b_in_HSE06": "0.00 1.00 0.00", "quadrupole_coupling_eQVzz/h_MHz": {"HSE06": -15.0, "DD-PBE0": -14.4, "r²SCAN": -13.9, "PBEsol": -11.4}, "η_in_HSE06": 0.35}, {"nucleus": "¹⁷O", "count": 4, "place_Å": "-1.85 -1.87 -2.80", "from_the_nearest_atom_with_the_most_spin_Å": 2.66, "neighbours": "3 Ti at 1.94 to 1.99 Å", "spin_on_each_atom": {"HSE06": 0.041, "DD-PBE0": 0.049, "r²SCAN": 0.053, "PBEsol": 0.072}, "spin_in_its_sphere_in_HSE06": {"s": 0.002, "p": 0.037}, "isotropic_a_MHz": {"HSE06": -10.7, "DD-PBE0": -10.2, "r²SCAN": -13.5, "PBEsol": -8.82}, "core's_part_of_a_in_HSE06_MHz": 6.04, "axial_b_MHz": {"HSE06": -7.25, "DD-PBE0": -8.31, "r²SCAN": -9.0, "PBEsol": -11.4}, "principal_values_in_HSE06_MHz": [-25.2, -3.6, -3.35], "axis_of_b_in_HSE06": "0.91 0.38 0.16", "quadrupole_coupling_eQVzz/h_MHz": {"HSE06": -1.25, "DD-PBE0": -1.18, "r²SCAN": -1.06, "PBEsol": -1.14}, "η_in_HSE06": 0.33}, {"nucleus": "⁴⁷Ti", "count": 2, "place_Å": "-1.97 0.00 -2.29", "from_the_nearest_atom_with_the_most_spin_Å": 1.98, "neighbours": "6 O at 1.80 to 2.16 Å", "spin_on_each_atom": {"HSE06": -0.027, "DD-PBE0": -0.028, "r²SCAN": -0.03, "PBEsol": -0.028}, "spin_in_its_sphere_in_HSE06": {"s": -0.002, "p": -0.003, "d": -0.026}, "isotropic_a_MHz": {"HSE06": 4.52, "DD-PBE0": 4.08, "r²SCAN": 6.65, "PBEsol": 3.43}, "core's_part_of_a_in_HSE06_MHz": -1.47, "axial_b_MHz": {"HSE06": -0.17, "DD-PBE0": -0.17, "r²SCAN": -0.22, "PBEsol": -0.13}, "principal_values_in_HSE06_MHz": [4.8, 4.57, 4.19], "axis_of_b_in_HSE06": "-0.09 0.00 1.00", "quadrupole_coupling_eQVzz/h_MHz": {"HSE06": -15.6, "DD-PBE0": -15.8, "r²SCAN": -15.6, "PBEsol": -16.5}, "η_in_HSE06": 0.71}], "agreement_between_methods": {"about": "Each is against HSE06. The overlap is 1 − Σ|s − s′|/Σ(|s| + |s′|) over all atoms, and is 1 where their spins are the same. The counts and the mean are over the shells above that have a principal value of 5 MHz or more in HSE06, and the mean is of the changes' sizes, in the principal value whose axis lies nearest to that of HSE06's largest.", "DD-PBE0": {"overlap_of_the_atoms'_spins": 0.97, "shells_with_the_same_sign_of_a": "2 of 2", "same_strongest_shell": true, "mean_change_in_the_largest_principal_value_percent": 6}, "r²SCAN": {"overlap_of_the_atoms'_spins": 0.94, "shells_with_the_same_sign_of_a": "2 of 2", "same_strongest_shell": true, "mean_change_in_the_largest_principal_value_percent": 18}, "PBEsol": {"overlap_of_the_atoms'_spins": 0.84, "shells_with_the_same_sign_of_a": "2 of 2", "same_strongest_shell": true, "mean_change_in_the_largest_principal_value_percent": 25}}, "host_crystal": {"space_group": "I4_1/amd", "primitive_cell_Å": ["-3.7775 0.0000 0.0000", "0.0000 -3.7775 0.0000", "1.8888 1.8888 4.7904"], "supercell_matrix": [[2, -1, 2], [1, -2, -2], [4, 1, 1]], "nearest_image_Å": 12.8}, "run_times": ["a rough start in PBEsol or PBEsol+U, an HSE06 relaxation, and the couplings in HSE06 and then in the three other methods, in VASP (161 atoms): 10,223 s on 16 vCPUs (AMD EPYC)."]}